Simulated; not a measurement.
{"formula": "Ba2GaBiO", "space_group": "P2_1/m", "property": "band gap", "method": {"name": "HSE06, without phonons or spin–orbit coupling, but for the values that name the coupling", "program": "dft", "known_error": "In our tests on 27 semiconductors to which it gave under 1 eV, HSE06 missed the measured gap by 0.2 eV on average."}, "notes": ["HSE06's band edges were sought on its k-mesh, at points where the ground state's bands lie at or near their edges, and where its own levels pointed to a narrower gap. So a place that symmetry doesn't fix is usually taken from those bands, and is only rough.", "The change that spin–orbit coupling makes to the gap is from HSE06 made self-consistent with it.", "Coordinates of k are in the reciprocal axes of the conventional cell."], "values": {"band_gap_eV": 0.41, "gap_type": "indirect", "valence_top_at": "near k = (0.5, 0.13, 0)", "conduction_bottom_at": "zone-boundary point k = (0.5, 0, −0.5)", "least_direct_gap_eV": 0.62, "least_direct_gap_at": "zone-boundary point k = (0.5, 0, −0.5)", "band_gap_with_spin_orbit_eV": 0.42, "least_direct_gap_with_spin_orbit_eV": 0.47}, "structure": {"cell": {"a": 6.906, "b": 4.588, "c": 10.061, "beta": 104.83}, "sites": [["Ba", "2e", 0.1881, 0.25, 0.4097], ["Ba", "2e", 0.7008, 0.25, 0.9079], ["Ga", "2e", 0.646, 0.25, 0.3264], ["Bi", "2e", 0.1723, 0.25, 0.7903], ["O", "2e", 0.3727, 0.25, 0.2243]], "relaxed_in": "r²SCAN+rVV10", "starting_structure": "a calculated one from the Alexandria database"}, "ground_state": {"method": "r²SCAN+rVV10", "program": "dft", "energy_above_hull_meV_per_atom": 68, "band_gap_eV": 0.27, "band_gap_with_spin_orbit_eV": 0.29, "magnetic_order": "none"}, "notes_on_the_results": {"notes": ["The coupling changes the ground state's gap by at most a third, and on average narrows its direct gaps by under a third of the least one, so the bands are taken not to be inverted by it."]}, "run_times": {"this_property": ["HSE06 single point with band energies, 8 runs (10 atoms): from 11 s (12 k-points, bands at 5 k-points) to 26 s (30 k-points, bands at 7 k-points) on 16 vCPUs (AMD EPYC), summing to 2.4 min.", "HSE06+SOC single point with band energies, 2 runs (10 atoms, 30 k-points): 79 s (bands at 3 k-points) and 87 s (bands at 7 k-points) on 32 vCPUs (AMD EPYC).", "Together these used 2.1 vCPU-hours."]}}